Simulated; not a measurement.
{"material": "amorphous Ni₅₇Zn₄₃", "nominal_atomic_percent": {"Ni": 57.0, "Zn": 43.0}, "how_its_cells_were_made": "The learned potential PET-MAD-S 1.6 cooled 6 melts of about 100 atoms (starting temperature 1300 to 1400 K) at 31 to 96 K/ps, with its pressure corrected to DFT's, to 45% of their starting temperature, and then to 300 K in a few ps. VASP, in r²SCAN at one k-point, without spin, then relaxed each glass's atoms and volume at 0 K. So fast a quench leaves more disorder than a real glass has, and the composition may really crystallise or unmix.", "cell": "Number 3 of 5. One cell's values scatter about the glass's.", "atoms_in_the_cell": {"Ni": 57, "Zn": 43}, "structure": {"method": "A learned potential's quench, relaxed in r²SCAN by VASP.", "cubic_cell_side_angstrom": 10.569, "positions_angstrom": {"Ni": [[2.0, 3.91, 5.43], [0.93, 2.58, 10.18], [2.95, 7.65, 8.81], [2.64, 9.99, 7.84], [5.64, 8.18, 2.38], [7.29, 1.88, 8.89], [9.2, 9.65, 5.29], [7.12, 8.18, 10.5], [4.18, 2.91, 4.82], [7.84, 6.98, 8.1], [6.17, 6.87, 6.18], [8.25, 3.18, 2.92], [4.98, 9.61, 7.11], [8.73, 9.12, 8.91], [2.51, 5.68, 7.12], [3.78, 6.53, 2.17], [1.65, 7.91, 6.79], [7.55, 9.57, 2.08], [7.79, 0.22, 0.16], [6.84, 1.38, 2.06], [2.96, 9.77, 5.49], [9.74, 9.09, 3.01], [1.55, 7.26, 2.61], [5.94, 4.14, 3.01], [8.73, 2.45, 0.46], [6.84, 4.44, 5.16], [8.03, 4.17, 9.39], [4.51, 5.72, 8.43], [6.54, 3.45, 0.76], [5.67, 7.81, 8.48], [0.27, 2.58, 3.72], [6.24, 6.06, 1.61], [5.39, 8.89, 4.88], [0.37, 5.89, 5.98], [4.83, 1.19, 8.07], [0.73, 6.49, 8.47], [8.27, 7.34, 1.84], [3.35, 0.61, 1.19], [0.54, 8.9, 8.78], [1.95, 5.2, 1.22], [0.95, 1.13, 8.2], [5.67, 2.85, 6.69], [0.42, 0.31, 4.16], [0.88, 1.28, 1.64], [6.48, 5.8, 9.87], [1.03, 3.85, 7.76], [4.65, 2.34, 2.42], [10.33, 6.22, 1.51], [9.82, 7.94, 6.93], [3.34, 8.76, 1.18], [6.92, 0.75, 6.54], [7.92, 5.61, 3.44], [0.97, 8.53, 4.62], [6.47, 2.23, 4.4], [3.48, 3.47, 7.53], [5.6, 9.85, 0.77], [8.86, 1.58, 4.82]], "Zn": [[8.43, 6.3, 5.79], [9.46, 5.1, 7.7], [9.93, 6.91, 3.87], [2.44, 6.43, 4.79], [4.83, 0.71, 5.39], [9.21, 0.88, 2.41], [4.53, 5.0, 5.95], [1.48, 9.68, 2.37], [2.64, 2.9, 1.21], [9.66, 2.65, 8.64], [4.45, 4.65, 0.75], [0.68, 10.09, 6.45], [9.42, 4.15, 4.86], [2.99, 1.77, 9.36], [10.02, 0.57, 10.01], [7.18, 10.51, 4.23], [8.05, 2.89, 6.71], [0.01, 4.77, 10.04], [2.55, 4.68, 9.47], [3.97, 7.58, 6.56], [1.75, 10.19, 10.33], [2.67, 1.52, 6.42], [10.49, 3.6, 1.65], [6.7, 4.96, 7.53], [5.4, 3.51, 9.12], [4.7, 7.25, 0.03], [3.4, 4.41, 3.22], [7.54, 8.01, 4.08], [0.23, 2.22, 6.11], [8.33, 4.94, 1.11], [6.55, 10.14, 8.84], [5.37, 1.5, 0.03], [4.14, 9.68, 9.55], [9.1, 0.43, 7.42], [7.37, 8.9, 6.7], [3.43, 8.46, 3.59], [5.47, 6.35, 3.96], [9.24, 6.87, 9.96], [9.65, 9.01, 0.64], [0.89, 4.96, 3.49], [1.47, 7.42, 0.14], [2.55, 1.48, 3.6], [4.9, 10.51, 2.96]]}}, "density": {"method": "The volume that VASP's r²SCAN gave after the learned potential's quench.", "known_error": "Against 31 measured amorphous metals it was 3% high on average, and its root-mean-square error in a change was 9%.", "g_per_cm3": 8.66}, "resistivity": {"method": "Calculated by the Kubo–Greenwood formula, in r²SCAN without spin, by our plane-wave PAW DFT code, at 500 eV on a shifted 3×3×3 mesh. The formula's delta function is broadened to a half-width of 0.1 eV at 1/e of its height. The conductivity is averaged over the axes. The structure is VASP's relaxed one, with no thermal motion, so the temperature enters only by the Fermi function. Spin–orbit coupling, localisation beyond the cell, and a real sample's impurities, voids and surfaces are left out.", "known_error": "It narrowly missed our bar on 93 measured amorphous metals with under 40% of Mn, Fe and Co. It was about 10% low on average, and the root-mean-square error of the logarithm was 26% (32% among films), against 53% for one constant. By a split made afterwards, the 71 that are based on transition metals give 21% against 28%, with 83% of clearly different pairs in the right order, where our bar is 85%. All ten that measure over 300 µΩ cm came out at 0.4 to 0.7 of that. Only one of the 93 held nitrogen, and none was a boride or phosphide of an early transition metal.", "cautions": ["Some of these results are doubtful; see the notes after them."], "at_300_k_microohm_cm": 71.3, "at_other_broadenings_microohm_cm": {"0.05 eV": 63.9, "0.2 eV": 87.7, "0.4 eV": 116.0}, "notes_on_the_results": {"cautions": ["In this cell, Bragg reflections are stronger than in most of our glasses, and such partial order can lower the resistivity.", "In this cell, the program found no broadening at which the conductivity is level at 300 K.", "Halving or doubling the broadening changes it by over a fifth, so it isn't converged.", "Among the 16 checked alloys that were calculated at under 100 µΩ cm, one constant did nearly as well as this method (27% against 24%), and so good a conductor can need a larger cell."]}}, "density_of_states": {"method": "Our sums over the same levels, in r²SCAN without spin, by our plane-wave PAW DFT code, each broadened by exp(−x²/s²) with s = 0.15 eV, and counting both spins.", "known_error": "It wasn't checked against measurements. A measured Sommerfeld coefficient is larger than the bare one, by the electrons' coupling to vibrations and spins.", "at_the_fermi_level_per_ev_and_atom": 0.68}, "run_times": ["r²SCAN ground state and Kubo–Greenwood sums in our DFT code (100 atoms): 191 s on 16 vCPUs (AMD EPYC)."]}